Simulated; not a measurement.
{"formula": "GeN2", "space_group": "Pa-3", "property": "point defect", "of": {"defect": "Si on N's site"}, "method": {"name": "r²SCAN supercell at one k-point, searched from several starting structures in PBEsol, corrected for its size, and set against HSE06's band edges", "program": "VASP 6.6.1, with our DFT code for the band edges and the permittivity, and pydefect 0.10.1 for the correction", "known_error": "Twenty-four acceptors' levels were 0.26 eV from measured ones on average, and mostly too deep; formation energies were 0.5 eV off for Schottky and Frenkel pairs, nearly all in halides, and a like calculation of neutral oxygen vacancies was 0.8 eV off."}, "notes": ["The remaining notes are on the crystal's structure and ground state.", "The gap in r²SCAN is typically 20 to 30% too narrow, by our tests."], "caution": "Some of these results are doubtful; see the notes after them.", "values": {"host_band_gap_eV": 3.86, "stable_charges": [3, 2, 1, 0, -1], "transition_levels": [{"charges": "+3/+2", "above_valence_band_eV": 0.08, "below_conduction_band_eV": 3.78}, {"charges": "+2/+1", "above_valence_band_eV": 0.32, "below_conduction_band_eV": 3.54}, {"charges": "+1/0", "above_valence_band_eV": 0.79, "below_conduction_band_eV": 3.07}, {"charges": "0/-1", "above_valence_band_eV": 1.09, "below_conduction_band_eV": 2.77}], "formation_energy_with_fermi_level_at_valence_band_top_eV": {"+3": 6.87, "+2": 6.94, "+1": 7.26, "0": 8.05, "-1": 9.14}, "formation_energy_with_fermi_level_in_mid_gap_eV": 7.21, "growth_for_these_energies": {"chemical_potentials_from_elements_at_0_K_eV": {"Si": -2.99, "N": 0.0}, "in_equilibrium_with": ["the phases into which the crystal would decompose, in its place", "solid Si₃N₄ from the Materials Project"]}, "unpaired_electrons": {"+3": 0, "+2": 1, "+1": 2, "0": 1, "-1": 0}, "capture_of_a_carrier": {"charge_before": 0, "captures": "electron", "zero_phonon_line_eV": 2.77, "relaxation_energy_eV": 0.34, "mean_phonon_energy_meV": 79, "huang_rhys_factor": 4.3, "classical_barrier_to_nonradiative_capture_eV": 4.39, "emission_peak_if_radiative_eV": 2.43, "emission_width_at_300_K_eV": 0.4}}, "structure": {"cell": {"a": 4.678}, "sites": [["Ge", "4a", 0, 0, 0], ["N", "8c", 0.4103, 0.4103, 0.4103]], "relaxed_in": "r²SCAN", "starting_structure": "a calculated one from the Open Quantum Materials Database"}, "ground_state": {"method": "r²SCAN", "program": "our DFT code", "energy_above_hull_meV_per_atom": 325, "magnetic_order": "none"}, "notes_on_the_results": {"notes": ["Charges from +3 to −1 were calculated, in a supercell of 108 atoms whose images lie 10.5 Å apart. There, at one mean-value k-point, away from Γ, VASP relaxed 14 defect structures with PBEsol, and then, with r²SCAN, the best at each charge that the defect held. A relaxation stops, often at its first step in the second functional, once it is predicted to gain under 4 meV more in the first or 8 meV in the second, and that gain is counted. One that runs out of steps may have up to 50 meV left. The size correction (after Kumagai and Oba) uses a static permittivity of 14.8.", "Aligned by the mean electrostatic potential, HSE06's valence-band top lies 0.52 eV below r²SCAN's, and its conduction-band bottom 0.35 eV above r²SCAN's, whose gap is 2.99 eV with the supercell's settings. Unless it is said below, a deep level stays put while those edges move, so its depth changes by that edge's shift.", "At a charge of −1, it has 1 N at 1.68 Å, where N had 1 N at 1.45 Å. At a charge of 0, with one unpaired electron and 39% of the atoms' spin on one Si, two N and one Ge, it has 1 N at 1.66 Å, where N had 1 N at 1.45 Å. At a charge of +1, with two unpaired electrons, it has 1 N at 1.64 Å, where N had 1 N at 1.45 Å. At a charge of +2, with one unpaired electron, it has 1 N at 1.62 Å, where N had 1 N at 1.45 Å. At a charge of +3, it has 1 N at 1.61 Å, where N had 1 N at 1.45 Å.", "By these energies the crystal can't form from N₂ at 1000 K and 1 bar (−1.03 eV for N), so, of the growths that its competing phases allow, the one that needs the least of that gas is taken, whether or not it is the best. These energies put the crystal 322 meV per atom above its competing phases of other formulas, so it is taken as level with them, which narrows the chemical potentials' range or fixes them.", "At a charge of 0 the defect can capture an electron from the conduction-band bottom, which frees 2.77 eV. The atoms then move, by 0.8 amu^½ Å in mass-weighted distance, and give 0.34 eV to phonons, so the emission peaks at 2.43 eV. Of that relaxation, 0.15 eV is the correction for the cell's size, mostly for the ions' polarisation beyond it. The motion and its forces are only those within the cell. By the forces that set off that motion, the phonons' mean energy is 79 meV, and so the Huang–Rhys factor is 4.3. That makes the band 0.38 eV wide at half its height in the cold, and 0.40 eV at 300 K. The two states' parabolas cross 4.4 eV up, which is the classical barrier to capture without light. Any error in HSE06's gap passes into these energies. Stiff modes rule the phonons' mean energy, so the Huang–Rhys factor is a lower bound. The electron is taken from its band's edge, though by this method it first traps itself in this crystal, by 0.70 eV, which would lower the zero-phonon line by as much. In our tests in GaN, this method's emission peaks were 0.15 to 0.9 eV too low.", "That near the valence-band top, and at so high a charge, (+3/+2) may not lie in the gap at all, given the error of the correction for the cell's size.", "No growth is in equilibrium with so unstable a crystal. Its own atoms' chemical potentials are on average 0.32 eV higher than those that are used, and one element's may be many times that, which would shift the formation energies, but not the levels.", "The level (+3/+2) lies inside r²SCAN's own valence band, and would leave the gap if it moved with that edge to HSE06's. The level (+2/+1) lies inside r²SCAN's own valence band, and would leave the gap if it moved with that edge to HSE06's. Each charge's spin was chosen at a k-point that splits degenerate levels, and in PBEsol unless another came close there, so a higher one may be the true one. Only the nearest neighbours are listed, so longer bonds may be left out. HSE06 often makes so wide a gap too narrow, by a few tenths of an eV or, in the widest, by over 2 eV, so levels may lie further from one edge or both than is given, and one just inside the true gap may be missed. The edges' error also passes into the formation energies of charged states, and of those with a shallow or localised carrier."]}, "run_times": {"this_property": ["Our DFT code, r²SCAN single point (12 atoms, 5×5×5 k-mesh): 8 s on 4 vCPUs (Intel Xeon).", "Our DFT code, HSE06 single point with band energies, 2 runs (12 atoms, 5×5×5 k-mesh): 10 s (bands at 1 k-point) and 20 s (bands at 2 k-points) on 16 vCPUs (Intel Xeon).", "Our DFT code, r²SCAN single point with band energies (12 atoms, 250 k-points, bands at 4 k-points): 6 s on 4 vCPUs (Intel Xeon 6975P-C).", "Our DFT code, r²SCAN DFPT Γ-point phonons, permittivity and Born charges with their ground state (12 atoms, 5×5×5 k-mesh, further k-points of its own for the field's response): 16 s on 16 vCPUs (AMD EPYC).", "pydefect, finite-size charge corrections, 32 runs: 2 to 6 s each on 4 vCPUs, summing to 90 s.", "Its runs, timed or not, include those on the perfect crystal, and any on an element, but not those behind its hull of competing phases."]}}